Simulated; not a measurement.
{"formula": "Ba2CeFeO6", "space_group": "Fm-3m", "property": "electric field gradients and quadrupole couplings", "method": {"name": "r²SCAN+U (U = 1 eV on Ce and 2.5 eV on Fe)", "program": "dft", "known_error": "In our tests on 74 crystals, none a known magnet or with a U, 83 quadrupole couplings lay typically 10% from the measured ones, but small ones can be far off, and in four salts with nearly degenerate d orbitals Fe's Mössbauer splittings were mostly 1.6 to 3 times too large."}, "notes": ["The gradients are for atoms at rest. Vzz is the tensor's principal value of largest size. A coupling is the size of eQVzz/h, for the isotope's tabulated quadrupole moment Q (Stone, IAEA, INDC(NDS)-0833, 2021).", "Spin–orbit coupling is left out, which can move the gradients at and beside Ce. In our tests it moved some heavy elements' by next to nothing, and Bi's in Bi₂Se₃ by over half.", "The gradients are those of the magnetic state, whose order, uneven filling of the orbitals or slight distortion can give a site a gradient or an asymmetry that the structure's symmetry forbids. Where it makes a site's atoms differ, the largest is given. An NQR line leaves out the hyperfine field of that order, which would split it.", "The remaining notes are on the crystal's structure and ground state.", "r²SCAN+U can choose the wrong magnetic order, or give one to a crystal that really has none."], "caution": "The crystal's structure or ground state is in some doubt; see the notes after the results.", "structure": {"cell": {"a": 8.362}, "sites": [["Ba", "8c", 0.25, 0.25, 0.25], ["Ce", "4a", 0, 0, 0], ["Fe", "4b", 0.5, 0.5, 0.5], ["O", "24e", 0.2641, 0, 0]], "relaxed_in": "r²SCAN+U (U = 1 eV on Ce and 2.5 eV on Fe)", "starting_structure": "a calculated one from the Alexandria database"}, "values": {"sites": {"Ba": {"Vzz_1e21_V_per_m2": 0.0}, "Ce": {"Vzz_1e21_V_per_m2": 0.0}, "Fe": {"Vzz_1e21_V_per_m2": 0.0}, "O": {"Vzz_1e21_V_per_m2": 6.0, "asymmetry": 0.0, "Vzz_axis": "along ⟨100⟩ (along its bonds to Ce and Fe)", "isotope": "17O", "quadrupole_coupling_size_MHz": 3.71, "highest_NQR_line_MHz": 1.11}}}, "ground_state": {"method": "r²SCAN+U", "program": "dft", "energy_above_hull_meV_per_atom": 33, "magnetic_order": "ferromagnetic", "kind_of_order_is_decided_in_this_method": false}, "notes_on_the_results": {"notes": ["Among the atoms of O, Vzz lies along 3 different directions.", "By Löwdin's projections, O's p orbital along the axis of Vzz holds 1.53 electrons, and the two across it 1.70 each on average. These counts move charge from anions to cations, so they compare only between sites with like neighbours, and to about 0.03 electron. In our tests an imbalance of under 0.2 electron followed the gradient poorly.", "The remaining notes are on the crystal's structure and ground state.", "The magnetic order is undecided, since the lowest states are too close to rank with confidence.", "The Fe ions lie on a symmetry axis and, by a rough count from the net moment, may have their d level partly filled. Uniform strains that split it led to no clearly lower state, but no run started from a Jahn–Teller distortion that alternates from ion to ion. So r²SCAN+U could have missed a gap that needs such a distortion, or an order of the orbitals or charges.", "The electrons with a U may settle in several states, and this is the lowest that a search found in this cell.", "The crystal comes out as a metal with its U, which suits insulators: a U favours moments, and an order of charges or orbitals that would open a gap can be missed."]}, "run_times": {"this_property": ["r²SCAN+U single point with electric field gradients, 2 runs (10 atoms, spin-polarised): 21 s (11×11×11 k-mesh) and 27 s (14×14×14 k-mesh) on 16 vCPUs (Intel Xeon).", "r²SCAN+U single point (10 atoms, 864 k-points, spin-polarised): 50 s on 4 vCPUs (Intel Xeon).", "Together these used 16 vCPU-minutes."]}}